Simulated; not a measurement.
{"material": "Sn(100) on OsB₂(110) (ruthenium diboride structure)", "family": "metal films on borides", "design": {"metal": "Sn(100)", "substrate": "OsB2(110)"}, "interface": "Sn(100) on OsB₂(110) (ruthenium diboride structure)", "metal_structure": "β-tin", "model": "A clean film on a clean face, at 0 K. It is strained to a common cell with at least six of its atoms to a layer, and never to a smaller one or a multiple of that, even where the two lattices match, so it usually meets the face at many different sites. The work of adhesion is the work to part them, or twice the metal's surface energy if that is less. The contact angle follows from it by the Young–Dupré equation.", "method": "r²SCAN+rVV10 with PAW at 450 eV, in the DFT code. The learned potential PET-MAD searched for the face's reconstruction and the film's placing, and DFT relaxed the lowest that it found, with the ceramic's lower half held and the film's outer layers rigid. There is no dipole correction. Each material's crystal and surface energy, and an insulator's band edges, were calculated once beforehand, and aren't among this design's timed runs.", "check_against_measurements": {"summary": "The work of adhesion was compared with published wetting, mostly read at second hand (Samsonov 1973, Passerone 2006 and 2007, and others). Nearly all is of liquid drops, whose works were divided by 0.78, the median ratio of the liquids' measured tensions to the calculated surface energies. On 18 pairs, changes were 1.21 J/m² off, against 1.36 for predicting none. All 18 were calculated to wet fully, though 13 were measured at over 90°, perhaps on oxidised faces. Each value is then twice the metal's surface energy, whatever the substrate. With one disputed pair, Cu on TiB₂, the method is no better than predicting no change. The height is unchecked. Those pairs are all on TiB₂, ZrB₂ and HfB₂, so the other borides are unchecked, as are films of Sb, Bi and compounds.", "properties": {"work of adhesion": {"bar": "missed, with an error in a change of 1.21 J/m² where at most 0.45 was allowed, and 55% of signs right where 80% were needed", "least_change_taken_as_resolved": "1.3 J/m²"}}}, "work_of_adhesion_J_per_m2": 1.19, "work_to_part_J_per_m2": 1.82, "work_to_part_before_sides_relax_J_per_m2": 1.95, "work_to_part_by_PET_MAD_J_per_m2": 1.27, "given_back_as_sides_relax_J_per_m2": {"film": 0.06, "ceramic": 0.08}, "contact_angle_degrees": 0, "metal_surface_energy_J_per_m2": 0.59, "ceramic_surface_energy_mean_of_both_faces_J_per_m2": 2.48, "first_layer_above_highest_ceramic_atom_angstrom": 2.26, "first_layer_to_nearest_ceramic_atom": {"Sn–B": {"least_angstrom": 2.42, "mean_angstrom": 2.67, "film_atoms": 10, "film_atoms_near_the_least": 7, "near_means_within_angstrom": 0.35}, "Sn–Os": {"least_angstrom": 2.77, "mean_angstrom": 3.05, "film_atoms": 10, "film_atoms_near_the_least": 7, "near_means_within_angstrom": 0.35}}, "in_the_top_angstrom_of_a_cell_of_the_bare_face": "4 B and 2 Os", "area_angstrom2": 89.3, "film_principal_strains": [0.0323, -0.0651], "angle_as_laid_between_film_shortest_in_plane_bond_and_face_shortest_repeat_degrees": 73.5, "k_mesh": [5, 2, 1], "crystals": ["OsB₂ is indexed in Pmmn, with a = 2.871 Å, b = 4.674 Å, c = 4.071 Å, as DFT relaxed it. It started from the Crystallography Open Database's entry 1510804, which PET-MAD relaxed first."], "structure_relaxed_by_PET_MAD": {"cell_angstrom": [[-5.485, 0.0, 0.0], [0.0, -16.285, 0.0], [0.0, 0.0, 30.557]], "elements": ["B", "B", "B", "B", "B", "B", "B", "B", "Os", "Os", "Os", "Os", "Os", "Os", "Os", "Os", "B", "B", "B", "B", "B", "B", "B", "B", "B", "B", "B", "B", "B", "B", "B", "B", "Os", "Os", "Os", "Os", "Os", "Os", "Os", "Os", "B", "B", "B", "B", "B", "B", "B", "B", "B", "B", "B", "B", "B", "B", "B", "B", "Os", "Os", "Os", "Os", "Os", "Os", "Os", "Os", "B", "B", "B", "B", "B", "B", "B", "B", "B", "B", "B", "B", "B", "B", "B", "B", "Os", "Os", "Os", "Os", "Os", "Os", "Os", "Os", "B", "B", "B", "B", "B", "B", "B", "B", "Sn", "Sn", "Sn", "Sn", "Sn", "Sn", "Sn", "Sn", "Sn", "Sn", "Sn", "Sn", "Sn", "Sn", "Sn", "Sn", "Sn", "Sn", "Sn", "Sn", "Sn", "Sn", "Sn", "Sn", "Sn", "Sn", "Sn", "Sn", "Sn", "Sn", "Sn", "Sn", "Sn", "Sn", "Sn", "Sn", "Sn", "Sn", "Sn", "Sn"], "positions_angstrom": [[-1.711, -10.739, 5.5], [-1.711, -6.668, 5.5], [-1.711, -2.596, 5.5], [-1.711, -14.81, 5.5], [-4.453, -9.619, 5.5], [-4.453, -5.548, 5.5], [-4.453, -1.476, 5.5], [-4.453, -13.69, 5.5], [-2.544, -8.766, 5.966], [-2.544, -4.695, 5.966], [-2.544, -0.624, 5.966], [-2.544, -12.838, 5.966], [-5.286, -11.592, 5.967], [-5.286, -7.52, 5.967], [-5.286, -3.449, 5.967], [-5.286, -15.663, 5.967], [-0.574, -9.599, 6.246], [-0.574, -5.528, 6.246], [-0.574, -1.456, 6.246], [-0.574, -13.67, 6.246], [-3.316, -10.759, 6.247], [-3.316, -6.688, 6.247], [-3.316, -2.616, 6.247], [-3.316, -14.83, 6.247], [-0.205, -10.737, 7.864], [-0.205, -6.666, 7.864], [-0.205, -2.594, 7.864], [-0.205, -14.808, 7.864], [-2.948, -9.62, 7.864], [-2.948, -5.548, 7.864], [-2.948, -1.477, 7.864], [-2.948, -13.691, 7.864], [-0.978, -8.764, 8.377], [-0.978, -4.693, 8.377], [-0.978, -0.621, 8.377], [-0.978, -12.835, 8.377], [-3.72, -11.592, 8.376], [-3.72, -7.521, 8.376], [-3.72, -3.449, 8.376], [-3.72, -15.663, 8.376], [-4.494, -9.614, 8.829], [-4.494, -5.542, 8.829], [-4.494, -1.471, 8.829], [-4.494, -13.685, 8.829], [-1.752, -10.743, 8.829], [-1.752, -6.672, 8.829], [-1.752, -2.6, 8.829], [-1.752, -14.814, 8.829], [-4.162, -10.74, 10.339], [-4.169, -6.674, 10.335], [-4.169, -2.597, 10.327], [-4.164, -14.807, 10.328], [-1.419, -9.618, 10.338], [-1.424, -5.55, 10.329], [-1.427, -1.472, 10.33], [-1.424, -13.684, 10.336], [-4.945, -8.783, 10.817], [-4.952, -4.705, 10.791], [-4.949, -0.631, 10.79], [-4.946, -12.848, 10.809], [-2.205, -11.578, 10.816], [-2.209, -7.515, 10.804], [-2.211, -3.444, 10.786], [-2.212, -15.654, 10.796], [-2.97, -9.622, 11.302], [-2.979, -5.547, 11.273], [-2.982, -1.473, 11.273], [-2.973, -13.684, 11.293], [-0.227, -10.739, 11.304], [-0.237, -6.675, 11.292], [-0.241, -2.599, 11.271], [-0.233, -14.81, 11.277], [-2.6, -10.719, 12.881], [-2.607, -6.649, 12.827], [-2.634, -2.607, 12.811], [-2.628, -14.825, 12.838], [-5.347, -9.641, 12.88], [-5.379, -5.533, 12.822], [-5.364, -1.481, 12.808], [-5.334, -13.723, 12.836], [-3.395, -8.721, 13.227], [-3.415, -4.675, 13.219], [-3.398, -0.632, 13.223], [-3.372, -12.841, 13.219], [-0.647, -11.645, 13.218], [-0.643, -7.514, 13.233], [-0.668, -3.454, 13.223], [-0.668, -15.702, 13.214], [-1.426, -9.628, 13.801], [-1.462, -5.543, 13.703], [-1.47, -1.473, 13.604], [-1.449, -13.691, 13.645], [-4.173, -10.747, 13.783], [-4.206, -6.671, 13.614], [-4.215, -2.6, 13.643], [-4.191, -14.815, 13.742], [-3.576, -1.444, 15.973], [-3.616, -4.855, 15.979], [-3.731, -8.066, 16.012], [-3.788, -11.275, 16.14], [-3.69, -14.374, 16.082], [-0.83, -2.896, 15.971], [-0.894, -6.298, 16.026], [-1.019, -9.409, 16.165], [-1.031, -12.612, 16.031], [-0.928, -15.828, 15.975], [-0.897, 0.098, 19.121], [-0.882, -3.178, 19.099], [-0.915, -6.44, 19.16], [-0.947, -9.703, 19.162], [-0.938, -12.936, 19.168], [-3.635, -1.206, 19.122], [-3.626, -4.481, 19.104], [-3.662, -7.739, 19.161], [-3.691, -10.974, 19.17], [-3.676, -14.229, 19.159], [-3.661, -1.798, 22.123], [-3.661, -5.056, 22.123], [-3.661, -8.313, 22.123], [-3.661, -11.57, 22.123], [-3.661, -14.827, 22.123], [-0.918, -2.613, 22.123], [-0.918, -5.87, 22.123], [-0.918, -9.127, 22.123], [-0.918, -12.384, 22.123], [-0.918, -15.641, 22.123], [-0.918, -0.17, 25.057], [-0.918, -3.427, 25.057], [-0.918, -6.684, 25.057], [-0.918, -9.941, 25.057], [-0.918, -13.198, 25.057], [-3.661, -0.984, 25.057], [-3.661, -4.241, 25.057], [-3.661, -7.498, 25.057], [-3.661, -10.756, 25.057], [-3.661, -14.013, 25.057]]}, "structure_relaxed_by_DFT": {"cell_angstrom": [[-5.485, 0.0, 0.0], [0.0, -16.285, 0.0], [0.0, 0.0, 30.557]], "elements": ["B", "B", "B", "B", "B", "B", "B", "B", "Os", "Os", "Os", "Os", "Os", "Os", "Os", "Os", "B", "B", "B", "B", "B", "B", "B", "B", "B", "B", "B", "B", "B", "B", "B", "B", "Os", "Os", "Os", "Os", "Os", "Os", "Os", "Os", "B", "B", "B", "B", "B", "B", "B", "B", "B", "B", "B", "B", "B", "B", "B", "B", "Os", "Os", "Os", "Os", "Os", "Os", "Os", "Os", "B", "B", "B", "B", "B", "B", "B", "B", "B", "B", "B", "B", "B", "B", "B", "B", "Os", "Os", "Os", "Os", "Os", "Os", "Os", "Os", "B", "B", "B", "B", "B", "B", "B", "B", "Sn", "Sn", "Sn", "Sn", "Sn", "Sn", "Sn", "Sn", "Sn", "Sn", "Sn", "Sn", "Sn", "Sn", "Sn", "Sn", "Sn", "Sn", "Sn", "Sn", "Sn", "Sn", "Sn", "Sn", "Sn", "Sn", "Sn", "Sn", "Sn", "Sn", "Sn", "Sn", "Sn", "Sn", "Sn", "Sn", "Sn", "Sn", "Sn", "Sn"], "positions_angstrom": [[-1.711, -10.739, 5.5], [-1.711, -6.668, 5.5], [-1.711, -2.596, 5.5], [-1.711, -14.81, 5.5], [-4.453, -9.619, 5.5], [-4.453, -5.548, 5.5], [-4.453, -1.476, 5.5], [-4.453, -13.69, 5.5], [-2.544, -8.766, 5.966], [-2.544, -4.695, 5.966], [-2.544, -0.624, 5.966], [-2.544, -12.838, 5.966], [-5.286, -11.592, 5.967], [-5.286, -7.52, 5.967], [-5.286, -3.449, 5.967], [-5.286, -15.663, 5.967], [-0.574, -9.599, 6.246], [-0.574, -5.528, 6.246], [-0.574, -1.456, 6.246], [-0.574, -13.67, 6.246], [-3.316, -10.759, 6.247], [-3.316, -6.688, 6.247], [-3.316, -2.616, 6.247], [-3.316, -14.83, 6.247], [-0.205, -10.737, 7.864], [-0.205, -6.666, 7.864], [-0.205, -2.594, 7.864], [-0.205, -14.808, 7.864], [-2.948, -9.62, 7.864], [-2.948, -5.548, 7.864], [-2.948, -1.477, 7.864], [-2.948, -13.691, 7.864], [-0.978, -8.764, 8.377], [-0.978, -4.693, 8.377], [-0.978, -0.621, 8.377], [-0.978, -12.835, 8.377], [-3.72, -11.592, 8.376], [-3.72, -7.521, 8.376], [-3.72, -3.449, 8.376], [-3.72, -15.663, 8.376], [-4.494, -9.614, 8.829], [-4.494, -5.542, 8.829], [-4.494, -1.471, 8.829], [-4.494, -13.685, 8.829], [-1.752, -10.743, 8.829], [-1.752, -6.672, 8.829], [-1.752, -2.6, 8.829], [-1.752, -14.814, 8.829], [-4.167, -10.729, 10.325], [-4.178, -6.662, 10.32], [-4.179, -2.589, 10.314], [-4.169, -14.8, 10.316], [-1.423, -9.628, 10.323], [-1.432, -5.557, 10.315], [-1.437, -1.482, 10.316], [-1.43, -13.696, 10.321], [-4.946, -8.766, 10.803], [-4.961, -4.692, 10.79], [-4.96, -0.619, 10.782], [-4.954, -12.838, 10.785], [-2.203, -11.589, 10.797], [-2.217, -7.522, 10.784], [-2.219, -3.453, 10.784], [-2.213, -15.665, 10.792], [-2.965, -9.63, 11.298], [-2.982, -5.554, 11.268], [-2.986, -1.479, 11.272], [-2.973, -13.692, 11.287], [-0.222, -10.73, 11.3], [-0.239, -6.667, 11.283], [-0.243, -2.59, 11.267], [-0.231, -14.801, 11.275], [-2.601, -10.72, 12.882], [-2.619, -6.655, 12.829], [-2.64, -2.613, 12.824], [-2.625, -14.826, 12.858], [-5.35, -9.626, 12.887], [-5.378, -5.524, 12.842], [-5.375, -1.47, 12.819], [-5.348, -13.71, 12.847], [-3.391, -8.72, 13.203], [-3.417, -4.672, 13.199], [-3.408, -0.633, 13.209], [-3.374, -12.832, 13.182], [-0.636, -11.629, 13.192], [-0.647, -7.51, 13.198], [-0.674, -3.445, 13.21], [-0.666, -15.699, 13.193], [-1.432, -9.609, 13.766], [-1.468, -5.535, 13.694], [-1.479, -1.466, 13.632], [-1.445, -13.68, 13.672], [-4.174, -10.757, 13.746], [-4.204, -6.672, 13.648], [-4.223, -2.605, 13.655], [-4.191, -14.816, 13.727], [-3.587, -1.491, 15.974], [-3.65, -4.894, 15.952], [-3.751, -8.078, 15.976], [-3.821, -11.326, 16.107], [-3.736, -14.453, 16.105], [-0.84, -2.847, 15.962], [-0.928, -6.267, 16.04], [-1.042, -9.392, 16.145], [-1.066, -12.616, 16.013], [-0.952, -15.827, 15.958], [-0.916, 0.053, 19.042], [-0.892, -3.213, 19.017], [-0.919, -6.468, 19.064], [-0.938, -9.749, 19.086], [-0.94, -12.988, 19.066], [-3.646, -1.19, 19.029], [-3.64, -4.454, 19.025], [-3.672, -7.708, 19.063], [-3.682, -10.946, 19.076], [-3.676, -14.205, 19.087], [-3.667, -1.794, 22.012], [-3.667, -5.051, 22.012], [-3.667, -8.308, 22.012], [-3.667, -11.565, 22.012], [-3.667, -14.822, 22.012], [-0.925, -2.608, 22.012], [-0.925, -5.865, 22.012], [-0.925, -9.122, 22.012], [-0.925, -12.379, 22.012], [-0.925, -15.636, 22.012], [-0.925, -0.165, 24.945], [-0.925, -3.422, 24.945], [-0.925, -6.68, 24.945], [-0.925, -9.937, 24.945], [-0.925, -13.194, 24.945], [-3.667, -0.98, 24.945], [-3.667, -4.237, 24.945], [-3.667, -7.494, 24.945], [-3.667, -10.751, 24.945], [-3.667, -14.008, 24.945]]}, "work_of_adhesion_is_capped": "The calculated work to part is larger than the metal's own work of cohesion, so the work of adhesion is the latter. The work to part is the interface's, and a margin of under about 0.1 J/m² doesn't settle which would break first.", "run_times": ["search of a film's placings with PET-MAD (136 atoms): 60 s on 16 vCPUs (AMD EPYC).", "r²SCAN+rVV10 relaxation of a slab, 5 runs (40 to 136 atoms): 74 to 286 s each on 16 vCPUs (AMD EPYC, Intel Xeon)."]}